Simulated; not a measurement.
{"formula": "Ti6Ir5Ge", "space_group": "C2/m", "property": "relaxed structure and formation energy", "method": {"name": "r²SCAN", "program": "dft", "known_error": "On alloys and other crystals with few anions or none in our tests, it missed measured formation enthalpies by 0.05 eV per atom and volumes by 1.5% on average. Its competing phases and elements may have used any of our builds. Put on one zero, their energies agreed within 0.13 meV per atom in nine of ten, but about one magnetic run in fifty ended in another state."}, "notes": ["A learned potential took the relaxation's first steps, and DFT finished it. No distortion of lower symmetry was looked for, except any that an order of spins or orbitals brings, so the crystal may be unstable against one.", "The values with spin–orbit coupling rest on a further run, with no atom moved and the spins started along c. All the others leave it out.", "The hull is built from a list of measured and predicted phases of these elements, in the same method. Most of those were relaxed by a learned potential and then loosely by DFT, which in a few left the potential's cell as it was.", "In our tests the cohesive energies of 22 transition metals missed by 0.4 eV per atom on average, and a compound carries its elements' errors in proportion.", "The states at the Fermi level are averaged over about 0.1 eV.", "A label such as Ti1 counts that element's sites, in the structure's order.", "The formation energy is relative to ω-Ti (lower in r²SCAN than its usual form), fcc Ir and diamond Ge.", "Our list of phases has no other structure of this formula, so none was compared.", "r²SCAN can give a metal moments that are too large, or that the real one lacks, and can choose the wrong order."], "values": {"formation_energy_eV_per_atom": -0.864, "energy_above_hull_meV_per_atom": 50, "cohesive_energy_eV_per_atom": 6.5, "band_gap_eV": 0.0, "states_at_fermi_level_per_eV_per_atom": 0.45, "unenhanced_sommerfeld_coefficient_mJ_per_K2_per_mol_of_atoms": 1.06, "density_g_per_cm3": 12.23, "volume_Å3_per_atom": 14.95, "magnetic_order": "antiferromagnetic", "kind_of_order_is_decided_in_this_method": true, "net_moment_μB_per_formula_unit": 0.0, "formation_energy_with_spin_orbit_eV_per_atom": -0.859, "band_gap_with_spin_orbit_eV": 0.0, "states_at_fermi_level_with_spin_orbit_per_eV_per_atom": 0.47, "dimensions_of_bonding": 3, "is_polar": false, "nearest_neighbours_Å": {"Ti–Ir": 2.62, "Ti–Ge": 2.7}, "neighbours": {"Ti1": "2 Ge at 2.70 Å, 6 Ir (2 at 2.71, 2 at 2.83 and 2 at 2.86 Å) and 4 Ti (2 at 2.75, 1 at 2.92 and 1 at 2.94 Å) [cuboctahedron]", "Ti2": "7 Ir at 2.62 to 2.76 Å, 1 Ge at 2.72 Å and 5 Ti at 2.75 to 3.32 Å", "Ir1": "8 Ti at 2.71 Å, 2 Ir at 2.86 Å and 2 Ge at 2.93 Å [cuboctahedron]", "Ir2": "8 Ti (2 at 2.66, 4 at 2.70 and 2 at 2.83 Å) and 5 Ir at 2.86 to 3.07 Å", "Ir3": "8 Ti at 2.62 to 2.86 Å, 1 Ge at 2.85 Å and 4 Ir (2 at 2.93, 1 at 3.04 and 1 at 3.07 Å)", "Ge": "8 Ti (4 at 2.70 and 4 at 2.72 Å) and 4 Ir (2 at 2.85 and 2 at 2.93 Å) [cuboctahedron]"}, "lowest_mixture_of_other_formulas": [{"formula": "TiIr", "space_group": "Cmmm", "share_of_atoms": 0.8, "formation_energy_eV_per_atom": -0.957, "structure_is_from": "OQMD"}, {"formula": "Ti5Ge4", "space_group": "Pnma", "share_of_atoms": 0.15, "formation_energy_eV_per_atom": -0.737, "structure_is_from": "the Materials Project"}, {"formula": "TiIrGe", "space_group": "Pnma", "share_of_atoms": 0.05, "formation_energy_eV_per_atom": -0.776, "structure_is_from": "the Materials Project"}], "energy_above_that_mixture_meV_per_atom": 50}, "structure": {"cell": {"a": 13.607, "b": 5.862, "c": 4.543, "beta": 98.12}, "sites": [["Ti", "4g", 0, 0.2509, 0], ["Ti", "8j", 0.1629, 0.2483, 0.7055], ["Ir", "2c", 0, 0, 0.5], ["Ir", "4i", 0.1733, 0, 0.2091], ["Ir", "4i", 0.3246, 0, 0.7778], ["Ge", "2d", 0, 0.5, 0.5]], "relaxed_in": "r²SCAN", "before_relaxation": {"source": "a calculated one from the Alexandria database", "space_group": "C2/m", "cell": {"a": 13.694, "b": 5.869, "c": 4.576, "beta": 98.1}, "sites": [["Ti", "4g", 0, 0.2495, 0], ["Ti", "8j", 0.164, 0.2485, 0.7019], ["Ir", "2c", 0, 0, 0.5], ["Ir", "4i", 0.1719, 0, 0.2033], ["Ir", "4i", 0.3269, 0, 0.7875], ["Ge", "2d", 0, 0.5, 0.5]]}}, "run_times": {"relaxation_and_ground_state": ["The learned potential PET-MAD, first guess at the structure, which DFT may not use (12 atoms): 14 s on 4 vCPUs (AMD EPYC).", "r²SCAN single point, 2 runs (12 atoms): 16 s (60 k-points, spin-polarised) and 16 s (192 k-points, light settings) on 4 vCPUs (AMD EPYC).", "r²SCAN single point, 18 runs (spin-polarised): from 11 s (12 atoms, 192 k-points, light settings) to 1.9 min (24 atoms, 288 k-points) on 16 vCPUs (AMD EPYC), summing to 9.4 min.", "r²SCAN relaxation, 3 runs (spin-polarised): from 35 s (12 atoms, 216 k-points, 7 steps) to 1.8 min (24 atoms, 120 k-points, 6 steps) on 16 vCPUs (AMD EPYC), summing to 3.6 min.", "r²SCAN single point with band energies (24 atoms, 288 k-points, bands at 354 k-points, spin-polarised): 3.4 min on 16 vCPUs (AMD EPYC).", "r²SCAN single point with density of states (24 atoms, 64 k-points, 512-point k-mesh for the density of states, spin-polarised): 64 s on 16 vCPUs (AMD EPYC).", "r²SCAN+SOC single point with density of states (24 atoms, 64 k-points, 512-point k-mesh for the density of states): 5.5 min on 16 vCPUs (AMD EPYC).", "Together these used 6.2 vCPU-hours."]}}